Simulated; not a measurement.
{"formula": "Cs2KCoCl6", "space_group": "Immm", "property": "band gap", "method": {"name": "HSE06, without phonons or spin–orbit coupling", "program": "dft", "known_error": "In our tests on 44 magnetic insulators of 3d metals, HSE06 missed the measured gap, mostly an edge of absorption, by 0.7 eV on average, and was usually too wide."}, "notes": ["Whether the gap is direct is judged in the zone of the magnetic cell, which is twice as large as the crystal's primitive cell and folds its bands.", "The remaining notes are on the crystal's structure and ground state.", "r²SCAN+U+rVV10 can choose the wrong magnetic order, or give one to a crystal that really has none.", "With a U, an order of the d orbitals can distort a crystal far more than it really does."], "values": {"band_gap_eV": 2.28, "gap_type": "indirect", "least_direct_gap_eV": 2.34, "sizes_of_the_largest_moments_within_atomic_spheres_μB": {"Co": 3.08, "Cl": 0.12}}, "structure": {"cell": {"a": 7.448, "b": 7.493, "c": 10.633}, "sites": [["Cs", "4i", 0, 0, 0.2503], ["K", "2b", 0, 0.5, 0.5], ["Co", "2d", 0.5, 0, 0.5], ["Cl", "4j", 0.5, 0, 0.2754], ["Cl", "8n", 0.2223, 0.2764, 0]], "relaxed_in": "r²SCAN+U+rVV10 (U = 2.3 eV on Co)", "starting_structure": "a calculated one from the Alexandria database"}, "ground_state": {"method": "r²SCAN+U+rVV10", "program": "dft", "energy_above_hull_meV_per_atom": 44, "band_gap_eV": 1.24, "magnetic_order": "antiferromagnetic"}, "notes_on_the_results": {"notes": ["The remaining notes are on the crystal's structure and ground state.", "The crystal's structure is within 0.1 Å of space group Fm-3m.", "The crystal's relaxation began in space group Fm-3m with 10 atoms in the primitive cell, and didn't keep that symmetry."]}, "run_times": {"this_property": ["HSE06 single point with band energies, with its SCF unconverged, 2 runs (20 atoms, 15 k-points, bands at 3 k-points, spin-polarised): 1.9 to 3.4 min each on 16 vCPUs (AMD EPYC).", "PBEsol+U single point, 2 runs (20 atoms, 4 k-points, spin-polarised): 19 s to 3.4 min each on 4 vCPUs (Intel Xeon).", "PBEsol+U search for the lowest filling of the orbitals (20 atoms, 4 k-points, spin-polarised, light settings): 2.3 min on 4 vCPUs (AMD EPYC).", "HSE06 single point with band energies (20 atoms, 15 k-points, bands at 3 k-points, spin-polarised): 5.8 min on 32 vCPUs (AMD EPYC).", "Together these used 4.9 vCPU-hours."]}}